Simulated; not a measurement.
{"formula": "DyAl3", "space_group": "Pm-3m", "property": "optical response and colour of a metal", "method": {"name": "r²SCAN", "program": "our DFT code", "known_error": "In our tests on 21 metals, its reflectance near 633 nm missed the measured one by 4 percentage points in the median, but by 19 to 28 in copper, TiN and AuAl₂, and in an earlier test by 38 in VN."}, "notes": ["The spectrum is that of independent particles, without local fields or spin–orbit coupling. The free electrons' damping isn't calculated, but taken as 0.1 eV. The transitions between bands are smeared by 0.1 eV, and their lifetimes, which would smooth peaks and dips, are left out.", "A reflectance is a flat surface's at normal incidence, and the colour is that of its mirror reflection in daylight. They and ε are means over polarisations. The film is free-standing and has that mean ε, and the sunlight is AM1.5G. The sphere is far smaller than the wavelength, and a value for a range is a mean over photon energy.", "The 4f electrons of Dy are held in the core, so every transition from or to them is missing.", "The lowest plasmon is taken as the first energy at which ε₁ rises through zero with an ε₂ under 2, or under 5 if that zero is sharp. The strongest peak of energy loss can lie far higher. Over 8 eV ε₁ often grazes zero, so the plasmon can be many eV wide, and another zero could have counted. Its energy hasn't been tested against measurement.", "The remaining notes are on the crystal's structure and ground state.", "Dy is calculated as trivalent, with its 4f electrons held in the core, so their moment and levels are left out. Its PAW file is pslibrary's, regenerated with an added f projector that was set by agreement with VASP."], "caution": "The crystal's structure or ground state is in some doubt; see the notes after the results.", "values": {"unscreened_plasma_energy_of_free_electrons_eV": 6.03, "lowest_plasmon_eV": 15.18, "interband_onset_eV": null, "reflectance_percent": {"450 nm": 64, "550 nm": 60, "633 nm": 60, "650 nm": 59}, "permittivity_at_633_nm": {"ε1": 7.8, "ε2": 35}, "interband_ε2": {"0.5 eV": 3.5, "0.75 eV": 6.4, "1 eV": 12, "1.25 eV": 15, "1.5 eV": 16, "2 eV": 34, "3 eV": 21, "5 eV": 8.6}, "colour_CIELAB": {"L*": 82, "a*": -1, "b*": -3, "C*": 3}, "sunlight_absorbed_by_an_opaque_piece_percent": 40, "daylight_through_a_10_nm_film_percent": 12, "absorption_of_a_small_sphere_in_water_um2_per_um3": {"400 to 700 nm": 8.8, "700 to 1350 nm": 5.6}, "mean_interband_ε2_from_800_to_2500_nm": 11}, "structure": {"cell": {"a": 4.232}, "sites": [["Dy", "1a", 0, 0, 0], ["Al", "3c", 0, 0.5, 0.5]], "relaxed_in": "r²SCAN", "starting_structure": "a calculated one from the Materials Project"}, "ground_state": {"method": "r²SCAN", "program": "our DFT code", "energy_above_hull_meV_per_atom": 16, "magnetic_order_without_4f_moments": "none"}, "notes_on_the_results": {"notes": ["The mean ε₁ first rises through zero at 1.10 eV, but with an ε₂ of 16 that is too damped to count as a plasmon. The lowest zero that is sharp, or has little loss, is the plasmon at 15.18 eV.", "Up to 8 eV, the mean ε₂ of the transitions between bands has a local peak of 34 at 2.0 eV. It is already over 1 at 0.3 eV, the lowest energy that is looked at, so no onset is given. A clear window, in which it stays under 1 just above the plasmon, is looked for only where the plasmon lies under 5 eV.", "Between 0.5 and 5 eV, a small sphere of it in water absorbs with its most prominent peak at 1.04 eV, where its cross-section for each volume is 7.1 μm² per μm³ and ε is −2.9 + 16i. By 5 eV that cross-section has risen further, to 60. The sphere's plasmon needs ε₁ near −3.5 and a small ε₂.", "The remaining notes are on the crystal's structure and ground state.", "The crystal lies 16 meV per atom above another structure of this formula, one from the Materials Project in space group P6_3/mmc."]}, "run_times": {"this_property": ["Our DFT code, r²SCAN single point with independent-particle optics (4 atoms, 864 k-points, 39 bands, k·p interpolation between the k-points): 17 s on 4 vCPUs (AMD EPYC)."]}}